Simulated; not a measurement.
{"formula": "Sr2CuO2(CO3)", "space_group": "I4/m", "property": "band gap", "method": {"name": "HSE06, without phonons or spin–orbit coupling", "program": "dft", "known_error": "In our tests on nine magnetic oxides of copper, HSE06's gap was always wider than the measured one, by 1.4 eV on average."}, "notes": ["Excitations within a partly filled d shell can absorb light far below this gap.", "Coordinates of k are in the reciprocal axes of the conventional cell.", "The remaining notes are on the crystal's structure and ground state.", "r²SCAN can choose the wrong magnetic order, or give one to a crystal that really has none."], "values": {"band_gap_eV": 2.76, "gap_type": "indirect", "valence_top_at": "zone-boundary point k = (0.5, 0.5, 0)", "conduction_bottom_at": "zone-boundary point k = (0, 0, 1)", "least_direct_gap_eV": 3.4, "least_direct_gap_at": "zone-boundary point k = (0, 0, 1)", "sizes_of_the_largest_moments_within_atomic_spheres_μB": {"Cu": 0.67}}, "structure": {"cell": {"a": 7.788, "c": 15.051}, "sites": [["Sr", "4e", 0, 0, 0.1284], ["Sr", "4e", 0, 0, 0.3518], ["Sr", "8g", 0, 0.5, 0.1356], ["Cu", "8f", 0.25, 0.25, 0.25], ["C", "8h", 0.2447, 0.2642, 0], ["O", "8h", 0.0783, 0.266, 0], ["O", "16i", 0.0001, 0.2499, 0.2397], ["O", "16i", 0.1744, 0.2367, 0.4258]], "relaxed_in": "r²SCAN", "starting_structure": "a calculated one from the Materials Project"}, "ground_state": {"method": "r²SCAN", "program": "dft", "energy_above_hull_meV_per_atom": 23, "band_gap_eV": 0.54, "magnetic_order": "antiferromagnetic"}, "notes_on_the_results": {"notes": ["The remaining notes are on the crystal's structure and ground state.", "The crystal's relaxation began in space group I-4 with 36 atoms in the primitive cell, and ended within 0.03 Å of the higher symmetry of space group I4/m."]}, "run_times": {"this_property": ["HSE06 single point with band energies (36 atoms, 16 k-points, bands at 1 k-point, spin-polarised): 2.0 min on 16 vCPUs (AMD EPYC)."]}}